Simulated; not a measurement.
{"formula": "Ba2PdSn6", "space_group": "P-3m1", "property": "Bader charges", "method": {"name": "r²SCAN, with Bader's analysis of the density", "program": "our DFT code", "known_error": "In our tests on over 100 crystals, our DFT code's and VASP's mean charges of an element differed by 0.01 e in the median, and by about 0.3 e at most, in perchlorates, where our DFT code's match a calculation with all the electrons."}, "notes": ["A Bader charge is not an oxidation state: in a salt it's usually smaller, and in an alloy it also counts how the atoms share the space.", "Our own script averages the atoms' charges, and gives any maximum of the density on a bond between two like atoms of a non-metal or metalloid to those atoms.", "Electrons between the atoms, as in an electride, count as an atom's unless the density has a maximum there.", "The values leave out spin–orbit coupling.", "The remaining notes are on the crystal's structure and ground state.", "r²SCAN puts grey tin, the reference for Sn, about 0.1 eV per atom too far below white tin, the metal (against the real difference in Mehl et al., arXiv:2010.07168). So a metal's formation energy can be about 0.1 eV too high for each Sn atom, as our fit to measured intermetallics also finds, with a wide scatter. That changes its energy above the hull only where elemental Sn is a competing phase."], "structure": {"cell": {"a": 7.037, "c": 6.126}, "sites": [["Ba", "2d", "1/3", "2/3", 0.168], ["Pd", "1a", 0, 0, 0], ["Sn", "6i", 0.1623, 0.8377, 0.685]], "relaxed_in": "r²SCAN", "starting_structure": "a calculated one from the Alexandria database"}, "values": {"mean_charges_e": {"Ba": 1.22, "Pd": -0.77, "Sn": -0.28}, "mean_basin_volumes_Å3": {"Ba": 28.1, "Pd": 22.8, "Sn": 30.6}}, "ground_state": {"method": "r²SCAN", "program": "our DFT code", "energy_above_hull_meV_per_atom": 51, "magnetic_order": "none"}, "run_times": {"this_property": ["Our DFT code, r²SCAN single point with Bader charges (9 atoms, 384 k-points): 28 s on 4 vCPUs (AMD EPYC)."]}}